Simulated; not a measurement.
{"series": "Guests put into the same voids of amorphous Ta₅₀Si₂₀N₃₀, in which only the guest changes", "guest": "Au", "host": "amorphous Ta₅₀Si₂₀N₃₀", "what": "One extra Au atom, put in turn into each cell's roomiest void and the roomiest that lies 4.5 Å or more from that, and the lowest way that was found out of the place in which it comes to rest. That can be the site of a host atom, which it has pushed away. These are single hops, often uphill or with neighbours moving too, and not a path across the film.", "method": "Plane-wave PAW DFT in our DFT code, in neutral cells at the host's own lattice, with a Gaussian smearing of 0.1 eV and no vibrational terms. r²SCAN relaxed the atoms to about 0.025 eV/Å, and ran climbing-image elastic bands to 0.06, at the one k-point (¼, ¼, ¼) and without the program's default test that a top has only one unstable direction. Its energies are single points with a search for lower electronic states, on a shifted 2×2×2 mesh, with a smooth cutoff centred on 510 eV, and are extrapolated to no smearing. PBEsol and RPBE have the same structures, scaled to the host's volume in that functional, with no relaxation or search of their own, so a very low barrier can come out negative. They start from r²SCAN's state, or for a foreign guest from V to Ni afresh, with a moment on it.", "search": "The learned potential PET-MAD-S 1.6 let the guest fall, up to six times, to any lower state that it found within 2 Å or behind a barrier under 0.3 eV. It then pulled it in up to 16 directions until it rested in a well 2 Å or more away, and relaxed up to six of those paths. r²SCAN ran up to four of the lowest. From r²SCAN's start, another learned potential then made bands to up to 32 points around the guest, and r²SCAN ran up to three of the lowest. Where r²SCAN met a lower start, both searches proposed again from there, for up to six rounds in all. r²SCAN's lowest band from the last start that moves the guest 1.8 Å or more is given, with any that ends in a well preferred. In 1 of the voids a like guest's result pointed to a much lower path or site, so its path, or its whole structure with this guest in its place, was tried too, with more rounds from any lower start. ", "definitions": "The solution energy is the cell's with the guest, less the host's and that of an atom of the guest's element. Where the host relaxed to a lower state once the guest was taken out, that state is the reference (host_settled_by_eV). The barrier is the path's top over its start, and the top over the element is the sum of those two. Any settling of the glass along the path counts in its top and end. An element's reference is its crystal, relaxed in each functional: face-centred cubic Au. A rate is (kT/h) exp(−barrier/kT), with that prefactor assumed, for a guest that is already at the start. It ignores the hop back, and so is no rate of diffusion. Neighbours lie within 0.45 Å of the sum of the two covalent radii. Charges and volumes are Bader's, and are null where the program warned of unstable basins at or beside the guest, and for Be, whose charges proved erratic. Moments are Hirshfeld's, and in a host that is otherwise no magnet a small one on the cell alone may be an artefact. atoms_near lists those within 3.6 Å of the guest, by their x, y and z from it in Å. band is at the one k-point, and gives each image's distance of the guest from its start in Å, and its energy in eV. Of the other bands, an unfinished one was usually stopped as too high, so its top is no saddle, and one to no well ends under 0.05 eV below its top. band's_warnings are the program's own codes. estimated_change_at_a_relaxed_volume_eV comes from the pressures and the bulk modulus, and isn't included in any value.", "lab_check": "This missed its check. It rests on three loose measurements of Cu's activation energy, with a mark of 25% on average. The last probably includes the energy of solution, and our mean top over the element is 58% under it. We found no value that we could use for amorphous Ta–N, Ta–Si–N, Ti–Si–N, W–N or a carbide. In 32 scored cases in metallic glasses the same barrier was on average 53% off, and too low in all. So these single hops' barriers and rates shouldn't be taken for those of long-range diffusion. No solution energy was checked.", "known_errors": "Sites differ, so in nitrides and carbides a case's mean solution energy has a standard error of about 0.24 eV (34% of its typical size), and its mean barrier one of 0.23 eV (18%). In other hosts those are 0.16 eV (26%) and 0.18 eV (16%). A missed path leaves a barrier too high, and a missed site leaves a solution energy too high and usually its barrier too low. A settling of the glass that no run exposed counts as binding, and leaves a solution energy too low. The later rounds of the search lowered the first round's top by over 0.1 eV in 161 of 791 voids. In 5% of hops the motion across the top is chiefly the host's, so the barrier of the guest's own step may differ. In 15 cases, a search twice as hard from another seed moved 90 solution energies by a mean of 0.24 eV (31% of their mean size): 22 down and 14 up by over 0.1 eV, and at worst by 2.0. It moved 88 barriers by a mean of 0.29 eV (22% of their mean size): 22 down and 24 up by over 0.1 eV, and at worst by 2.5. It moved those 15 cases' mean barriers by a mean of 0.16 eV (12% of their mean size). Going from the one k-point to the mesh moved 1309 barriers of voids and vacancies by a mean of 0.05 eV (5% of their mean size), and a 3×3×3 mesh then moved 16 voids' barriers by a mean of 0.02 eV (1% of their mean size). VASP's r²SCAN, on the same structures, differed from 23 barriers by a mean of 0.005 eV (0.5% of their mean size). The test of a top's order left 13 voids' barriers unchanged, 12 of them in metallic glasses. Three more, in trial cells of nitrides, gave no comparison, as the repeat found a lower start. No larger cell was tried.", "the_host": {"cells": "3 periodic cells with no surface, chosen from four or five for a low energy and no strong Bragg peak, though so small a cell can be partly ordered or demixed. Learned potentials quenched them from the melt (NEP89, under 1 GPa, at about 9, 30 and 100 K/ps), with springs to keep hot anions from pairing. The learned PET-MAD-S 1.6 annealed each briefly and kept whichever of 750 or more local disturbances, swaps of unlike atoms among them, lowered it, and r²SCAN relaxed it to about zero stress. Such a glass can still settle further, and a deposited film can be more porous, less pure or crystalline.", "atoms_in_a_cell": {"N": 33, "Si": 22, "Ta": 55}, "in_r²SCAN_without_spin": {"density_g_cm3": 12.28, "one_cell's_rough_bulk_modulus_GPa": 220, "states_at_the_Fermi_level_per_eV_and_atom": 0.37, "mean_Bader_charges_e": {"N": -1.72, "Si": -0.85, "Ta": 1.37}}}, "over_the_voids": {"solution_energy_eV": {"count": 6, "mean": {"r²SCAN": 0.59, "PBEsol": 0.45, "RPBE": 0.63}, "r²SCAN's_range": [-0.4, 1.71], "r²SCAN's_standard_error": 0.3, "methods'_agreement_beyond_0.05_eV": {"on_each_member's_sign": {"agree": 5, "disagree": 0, "too_close_to_tell": 1}, "on_each_pair's_order": {"agree": 14, "disagree": 0, "too_close_to_tell": 1}}}, "barrier_eV": {"count": 6, "mean": {"r²SCAN": 1.84, "PBEsol": 1.77, "RPBE": 1.69}, "r²SCAN's_range": [0.69, 2.6], "r²SCAN's_standard_error": 0.27, "methods'_agreement_beyond_0.05_eV": {"on_each_member's_sign": {"agree": 6, "disagree": 0}, "on_each_pair's_order": {"agree": 11, "disagree": 4}}}, "top_over_the_element_eV": {"count": 6, "mean": {"r²SCAN": 2.43, "PBEsol": 2.22, "RPBE": 2.32}, "r²SCAN's_range": [1.39, 3.38], "r²SCAN's_standard_error": 0.28, "methods'_agreement_beyond_0.05_eV": {"on_each_member's_sign": {"agree": 6, "disagree": 0}, "on_each_pair's_order": {"agree": 14, "disagree": 1}}}}, "voids": [{"cell": 1, "solution_energy_eV": {"r²SCAN": -0.4, "PBEsol": -0.55, "RPBE": -0.33}, "barrier_eV": {"r²SCAN": 1.79, "PBEsol": 1.87, "RPBE": 1.68}, "top_over_the_element_eV": {"r²SCAN": 1.39, "PBEsol": 1.33, "RPBE": 1.36}, "end_over_start_eV": {"r²SCAN": -0.57, "PBEsol": -0.46, "RPBE": -0.5}, "log10_of_the_hop's_rate_per_s": {"100 °C": {"r²SCAN": -11.3, "PBEsol": -12.4, "RPBE": -9.9, "spread": 2.5}, "400 °C": {"r²SCAN": -0.3, "PBEsol": -0.9, "RPBE": 0.5, "spread": 1.4}}, "in_r²SCAN": {"start's_distance_from_the_void_Å": 0.6, "at_the_start": {"neighbours": {"Si": {"count": 3, "shortest_Å": 2.4, "mean_Å": 2.48}, "Ta": {"count": 4, "shortest_Å": 2.73, "mean_Å": 2.83}}, "charge_e": -1.22, "volume_Å³": 21.4, "moment_μB": 0.0, "atoms_near": "Si -0.49 -0.61 -2.27; Si -1.48 -1.81 0.91; Si 1.37 1.24 1.73; Ta 2.07 0.56 -1.68; Ta -1.59 0.54 2.18; Ta 0.86 -1.54 2.12; Si 2.81 -1.05 0.23; Ta -0.05 3.08 0.04; N -1.63 2.31 -1.29; N 1.14 2.59 -1.69; N -1.57 2.55 1.48; Si -3.46 -0.21 0.28; Ta -2.82 0.69 -2.06"}, "host_atoms_displaced_over_1_Å_at_the_start": {}, "rise_in_the_cell's_pressure_on_insertion_GPa": 1.95, "estimated_change_at_a_relaxed_volume_eV": {"solution_energy": -0.07, "barrier": -0.07}, "at_the_top": {"neighbours": {"Si": {"count": 5, "shortest_Å": 2.32, "mean_Å": 2.45}, "Ta": {"count": 4, "shortest_Å": 2.94, "mean_Å": 3.02}}, "charge_e": -1.67, "volume_Å³": 22.5, "moment_μB": 0.0, "atoms_near": "Si -1.30 1.68 0.93; Si 2.09 -1.07 -0.27; Si -1.88 -1.55 0.17; Si 0.09 1.91 -1.57; Si 0.75 -1.54 2.03; Ta -2.01 0.16 -2.13; Ta 0.18 -2.43 -1.67; Ta 1.60 0.07 -2.63; Ta 1.31 0.90 2.68"}, "moving_most_across_the_top": "Si, 2.3 Å from the guest", "at_the_end": {"neighbours": {"Si": {"count": 4, "shortest_Å": 2.4, "mean_Å": 2.48}, "Ta": {"count": 5, "shortest_Å": 2.9, "mean_Å": 3.09}}, "charge_e": -1.23, "volume_Å³": 22.4, "moment_μB": 0.0}, "jump_Å": 2.17, "neighbours_left_behind": 3, "other_atoms_that_moved_over_1_Å": ["Si 2.7"], "band": [[0.0, 0.0], [0.7, 0.67], [1.6, 1.06], [2.2, 1.15], [2.5, 1.54], [2.6, 1.77], [2.7, 1.72], [2.6, 0.71], [2.3, 0.19], [2.2, -0.5]], "other_bands'_tops_eV": ["1.08 (to no well)", "2.60 (unfinished)", "3.90 (unfinished)"], "moved_with_spin": false, "rise_in_the_cell's_pressure_from_start_to_top_GPa": 0.73}}, {"cell": 1, "took_the_site_of_a_host_atom": "Si", "solution_energy_eV": {"r²SCAN": 0.21, "PBEsol": 0.2, "RPBE": 0.4}, "barrier_eV": {"r²SCAN": 2.6, "PBEsol": 2.28, "RPBE": 2.33}, "top_over_the_element_eV": {"r²SCAN": 2.81, "PBEsol": 2.48, "RPBE": 2.73}, "end_over_start_eV": {"r²SCAN": 0.35, "PBEsol": 0.21, "RPBE": 0.32}, "log10_of_the_hop's_rate_per_s": {"100 °C": {"r²SCAN": -22.2, "PBEsol": -17.9, "RPBE": -18.5, "spread": 4.3}, "400 °C": {"r²SCAN": -6.3, "PBEsol": -3.9, "RPBE": -4.3, "spread": 2.4}}, "in_r²SCAN": {"start's_distance_from_the_void_Å": 2.0, "at_the_start": {"neighbours": {"Si": {"count": 2, "shortest_Å": 2.54, "mean_Å": 2.57}, "Ta": {"count": 7, "shortest_Å": 2.67, "mean_Å": 2.91}}, "charge_e": -1.32, "volume_Å³": 22.1, "moment_μB": 0.0}, "host_atoms_displaced_over_1_Å_at_the_start": {"Si": 2, "Ta": 2}, "rise_in_the_cell's_pressure_on_insertion_GPa": 2.13, "estimated_change_at_a_relaxed_volume_eV": {"solution_energy": -0.09, "barrier": -0.03}, "at_the_top": {"neighbours": {"Si": {"count": 4, "shortest_Å": 2.34, "mean_Å": 2.45}, "Ta": {"count": 5, "shortest_Å": 2.61, "mean_Å": 2.95}}, "charge_e": -1.51, "volume_Å³": 21.2, "moment_μB": 0.0, "atoms_near": "Si 0.67 0.24 -2.23; Si 0.55 1.52 1.75; Si -1.65 1.79 0.62; Si 1.62 -1.79 0.85; Ta -1.45 -2.16 0.24; Ta 0.49 2.62 -0.84; Ta 2.79 0.17 -0.57; N -1.08 -1.47 2.37; Ta -2.53 -0.09 1.99; Ta -1.68 -0.58 -2.75; Si 0.60 -3.22 -0.79"}, "moving_most_across_the_top": "the guest", "at_the_end": {"neighbours": {"Si": {"count": 2, "shortest_Å": 2.45, "mean_Å": 2.68}, "Ta": {"count": 7, "shortest_Å": 2.62, "mean_Å": 2.83}}, "charge_e": -1.47, "volume_Å³": 21.6, "moment_μB": 0.0}, "jump_Å": 4.72, "neighbours_left_behind": 7, "other_atoms_that_moved_over_1_Å": ["Si 2.5", "Si 2.1", "Si 2.0"], "band": [[0.0, 0.0], [0.0, 1.18], [0.1, 0.87], [0.1, 0.69], [0.4, 1.4], [1.8, 2.58], [2.5, 1.71], [4.2, 0.19], [4.0, 1.26], [4.0, 2.56], [4.7, 0.44]], "band's_warnings": ["neb_end_point"], "other_bands'_tops_eV": ["2.72", "2.71 (to no well)", "3.39 (unfinished)", "4.31 (unfinished)"], "moved_with_spin": false, "rise_in_the_cell's_pressure_from_start_to_top_GPa": 0.31}}, {"cell": 2, "doubts": ["Some of these results are doubtful; see the notes after them."], "solution_energy_eV": {"PBEsol": -0.03, "RPBE": 0.28}, "barrier_eV": {"r²SCAN": 1.86, "PBEsol": 1.59, "RPBE": 1.55}, "top_over_the_element_eV": {"PBEsol": 1.55, "RPBE": 1.82}, "end_over_start_eV": {"r²SCAN": 1.26, "PBEsol": 1.01, "RPBE": 1.13}, "log10_of_the_hop's_rate_per_s": {"100 °C": {"r²SCAN": -12.2, "PBEsol": -8.5, "RPBE": -8.0, "spread": 4.2}, "400 °C": {"r²SCAN": -0.8, "PBEsol": 1.3, "RPBE": 1.6, "spread": 2.4}}, "host_settled_by_eV": {"r²SCAN": 0.66}, "in_r²SCAN": {"start's_distance_from_the_void_Å": 0.8, "at_the_start": {"neighbours": {"Si": {"count": 2, "shortest_Å": 2.48, "mean_Å": 2.62}, "Ta": {"count": 7, "shortest_Å": 2.7, "mean_Å": 2.9}}, "charge_e": -1.24, "volume_Å³": 21.1, "moment_μB": 0.0, "atoms_near": "Si 0.51 1.90 -1.50; Ta -1.52 -1.96 -1.08; N -2.38 0.26 -1.36; Si -0.12 -2.13 1.74; Ta -0.38 0.45 2.71; Ta 1.37 -1.36 -1.99; Ta 2.21 -1.10 1.29; Ta 1.58 2.20 0.92; N 2.84 0.58 0.41; Ta -2.99 0.23 0.54; N -0.30 2.40 1.97; N -2.67 -1.77 0.73; Ta -1.32 0.38 -3.11; N -0.61 -1.57 -2.95; N 2.50 -2.27 -0.51; Si -1.12 3.24 0.71; N -2.45 0.52 2.50"}, "host_atoms_displaced_over_1_Å_at_the_start": {"N": 1, "Ta": 1}, "rise_in_the_cell's_pressure_on_insertion_GPa": 1.31, "estimated_change_at_a_relaxed_volume_eV": {"solution_energy": -0.01, "barrier": -0.03}, "at_the_top": {"neighbours": {"Si": {"count": 1, "shortest_Å": 2.48, "mean_Å": 2.48}, "Ta": {"count": 8, "shortest_Å": 2.66, "mean_Å": 2.95}}, "charge_e": -1.17, "volume_Å³": 21.5, "moment_μB": 0.0, "atoms_near": "Si 0.70 -2.03 1.24; Ta -1.53 -1.03 -1.91; N 2.32 1.11 -0.78; Ta -0.42 1.52 2.17; Ta 2.46 0.26 1.15; N -2.59 -0.98 0.03; Ta 1.45 -0.17 -2.47; Ta -2.90 1.04 -0.17; Ta 0.86 -2.76 -1.10; Ta -2.19 -0.87 2.15; N -2.22 1.13 -2.03; Ta 1.53 2.91 0.04; N -2.43 1.35 1.81; N 2.58 -1.56 -1.52; N -0.26 3.25 1.14"}, "moving_most_across_the_top": "Si, 2.5 Å from the guest", "at_the_end": {"neighbours": {"Si": {"count": 1, "shortest_Å": 2.74, "mean_Å": 2.74}, "Ta": {"count": 8, "shortest_Å": 2.68, "mean_Å": 2.85}}, "charge_e": -1.51, "volume_Å³": 22.9, "moment_μB": 0.0}, "jump_Å": 2.46, "neighbours_left_behind": 5, "other_atoms_that_moved_over_1_Å": ["Si 2.6", "Si 2.2", "N 1.2"], "band": [[0.0, 0.0], [0.0, 0.09], [0.1, 0.58], [0.3, 1.02], [0.7, 1.69], [1.2, 1.96], [1.6, 1.84], [2.0, 1.58], [2.4, 1.51], [2.4, 1.4], [2.5, 1.3]], "other_bands'_tops_eV": ["3.63 (unfinished)", "4.42 (unfinished)", "5.35 (unfinished)"], "moved_with_spin": false, "rise_in_the_cell's_pressure_from_start_to_top_GPa": 0.68}, "notes_on_the_results": {"doubts": ["The host settled by 0.7 eV around this guest, so its cell is no longer quite the one that other guests met."]}}, {"cell": 2, "took_the_site_of_a_host_atom": "Si", "solution_energy_eV": {"r²SCAN": 0.82, "PBEsol": 0.69, "RPBE": 0.69}, "barrier_eV": {"r²SCAN": 1.73, "PBEsol": 1.94, "RPBE": 1.78}, "top_over_the_element_eV": {"r²SCAN": 2.55, "PBEsol": 2.63, "RPBE": 2.47}, "end_over_start_eV": {"r²SCAN": 1.46, "PBEsol": 1.56, "RPBE": 1.48}, "log10_of_the_hop's_rate_per_s": {"100 °C": {"r²SCAN": -10.5, "PBEsol": -13.3, "RPBE": -11.2, "spread": 2.8}, "400 °C": {"r²SCAN": 0.2, "PBEsol": -1.4, "RPBE": -0.2, "spread": 1.6}}, "in_r²SCAN": {"start's_distance_from_the_void_Å": 2.2, "at_the_start": {"neighbours": {"Si": {"count": 2, "shortest_Å": 2.4, "mean_Å": 2.46}, "Ta": {"count": 6, "shortest_Å": 2.79, "mean_Å": 2.89}}, "charge_e": -1.43, "volume_Å³": 23.1, "moment_μB": 0.0, "atoms_near": "Si 0.72 1.42 -1.79; Si -1.66 -0.03 1.89; Ta -1.34 -1.89 -1.56; Ta 1.89 -1.20 -1.69; Ta 1.83 -1.82 1.35; Ta -2.71 1.07 -0.15; Ta 0.50 0.77 2.78; Ta 0.05 2.98 0.25; Si -0.26 -1.73 2.77; N 1.37 2.50 1.72; N 2.35 -0.01 2.39; Si -2.78 -1.90 0.75; N 0.26 -2.02 -2.96"}, "host_atoms_displaced_over_1_Å_at_the_start": {"Si": 1}, "rise_in_the_cell's_pressure_on_insertion_GPa": 2.8, "estimated_change_at_a_relaxed_volume_eV": {"solution_energy": -0.17, "barrier": 0.02}, "at_the_top": {"neighbours": {"Si": {"count": 2, "shortest_Å": 2.29, "mean_Å": 2.39}, "Ta": {"count": 8, "shortest_Å": 2.66, "mean_Å": 2.9}}, "charge_e": null, "moment_μB": 0.0, "atoms_near": "Si 0.49 -0.65 2.14; Si 1.21 2.17 0.05; Ta -0.38 -1.51 -2.16; Ta -1.13 2.09 -1.20; N -2.56 1.16 0.21; Ta 2.00 -2.00 0.33; Ta -1.17 -2.53 0.64; Ta 2.20 0.40 -1.80; Ta -2.06 0.26 2.20; N 0.40 -2.86 -0.92; Ta -2.91 -0.34 -1.02; Ta 0.12 2.21 2.31; N -1.84 0.76 -2.74; N 1.08 -0.77 -3.30"}, "moving_most_across_the_top": "Ta, 2.7 Å from the guest", "at_the_end": {"neighbours": {"Si": {"count": 2, "shortest_Å": 2.39, "mean_Å": 2.47}, "Ta": {"count": 7, "shortest_Å": 2.69, "mean_Å": 2.84}}, "charge_e": -1.43, "volume_Å³": 20.5, "moment_μB": 0.0}, "jump_Å": 2.31, "neighbours_left_behind": 3, "other_atoms_that_moved_over_1_Å": ["Si 2.9", "Ta 1.5", "Si 1.4", "Si 1.3", "Ta 1.3"], "band": [[0.0, 0.0], [0.4, 0.66], [1.0, 1.61], [1.4, 1.45], [1.6, 1.08], [1.7, 1.01], [1.8, 1.26], [1.8, 0.85], [1.9, 1.29], [2.1], [2.3, 1.66]], "other_bands'_tops_eV": ["2.61", "3.25", "3.14 (unfinished)"], "moved_with_spin": false, "rise_in_the_cell's_pressure_from_start_to_top_GPa": -0.19}}, {"cell": 3, "solution_energy_eV": {"r²SCAN": 1.71, "PBEsol": 1.55, "RPBE": 1.62}, "barrier_eV": {"r²SCAN": 0.69, "PBEsol": 0.49, "RPBE": 0.67}, "top_over_the_element_eV": {"r²SCAN": 2.39, "PBEsol": 2.05, "RPBE": 2.29}, "end_over_start_eV": {"r²SCAN": 0.14, "PBEsol": 0.04, "RPBE": 0.29}, "log10_of_the_hop's_rate_per_s": {"100 °C": {"r²SCAN": 3.6, "PBEsol": 6.2, "RPBE": 3.8, "spread": 2.6}, "400 °C": {"r²SCAN": 8.0, "PBEsol": 9.5, "RPBE": 8.1, "spread": 1.5}}, "in_r²SCAN": {"start's_distance_from_the_void_Å": 1.8, "at_the_start": {"neighbours": {"Si": {"count": 2, "shortest_Å": 2.35, "mean_Å": 2.39}, "Ta": {"count": 7, "shortest_Å": 2.75, "mean_Å": 2.97}}, "charge_e": -1.15, "volume_Å³": 20.4, "moment_μB": 0.0}, "host_atoms_displaced_over_1_Å_at_the_start": {"Si": 2}, "rise_in_the_cell's_pressure_on_insertion_GPa": 2.64, "estimated_change_at_a_relaxed_volume_eV": {"solution_energy": -0.16, "barrier": 0.03}, "at_the_top": {"neighbours": {"N": {"count": 2, "shortest_Å": 2.38, "mean_Å": 2.39}, "Si": {"count": 3, "shortest_Å": 2.4, "mean_Å": 2.66}, "Ta": {"count": 6, "shortest_Å": 2.59, "mean_Å": 2.97}}, "charge_e": -0.81, "volume_Å³": 19.8, "moment_μB": 0.0, "atoms_near": "N -1.62 0.93 1.47; Si 1.45 1.69 -0.89; N -0.40 -1.95 1.35; Ta -0.34 0.46 -2.52; Ta 1.23 -2.35 0.05; Si -1.32 -1.86 -1.53; Ta -1.11 2.52 0.20; Si 2.80 -0.23 0.44; Ta -2.17 -1.05 1.99; N -1.39 2.30 -1.80; Ta 0.68 -1.24 2.95; Ta 2.65 -0.62 -2.06; N 1.32 0.70 3.18"}, "moving_most_across_the_top": "the guest", "at_the_end": {"neighbours": {"N": {"count": 2, "shortest_Å": 2.1, "mean_Å": 2.26}, "Si": {"count": 2, "shortest_Å": 2.4, "mean_Å": 2.52}, "Ta": {"count": 6, "shortest_Å": 2.57, "mean_Å": 2.87}}, "charge_e": -0.94, "volume_Å³": 19.6, "moment_μB": 0.0}, "jump_Å": 2.2, "neighbours_left_behind": 5, "other_atoms_that_moved_over_1_Å": ["N 1.7", "Si 1.3", "Si 1.2"], "band": [[0.0, 0.0], [0.1, 0.48], [0.1, 0.53], [0.1, -0.02], [0.3, 0.14], [0.8, 0.57], [1.3, 0.76], [1.7, 0.58], [2.1, 0.34], [2.2, 0.23], [2.2, 0.12]], "band's_warnings": ["neb_end_point"], "other_bands'_tops_eV": ["1.09", "1.56", "1.09 (unfinished)", "1.50 (unfinished)", "1.88 (unfinished)"], "moved_with_spin": false, "rise_in_the_cell's_pressure_from_start_to_top_GPa": -0.3}}, {"cell": 3, "took_the_site_of_a_host_atom": "Si", "doubts": ["Some of these results are doubtful; see the notes after them."], "solution_energy_eV": {"r²SCAN": 1.0, "PBEsol": 0.83, "RPBE": 1.09}, "barrier_eV": {"r²SCAN": 2.38, "PBEsol": 2.43, "RPBE": 2.15}, "top_over_the_element_eV": {"r²SCAN": 3.38, "PBEsol": 3.27, "RPBE": 3.25}, "end_over_start_eV": {"r²SCAN": 2.0, "PBEsol": 2.15, "RPBE": 1.58}, "log10_of_the_hop's_rate_per_s": {"100 °C": {"r²SCAN": -19.3, "PBEsol": -20.0, "RPBE": -16.2, "spread": 3.8}, "400 °C": {"r²SCAN": -4.7, "PBEsol": -5.1, "RPBE": -3.0, "spread": 2.1}}, "in_r²SCAN": {"start's_distance_from_the_void_Å": 2.2, "at_the_start": {"neighbours": {"Si": {"count": 3, "shortest_Å": 2.39, "mean_Å": 2.52}, "Ta": {"count": 8, "shortest_Å": 2.78, "mean_Å": 3.02}}, "charge_e": -1.36, "volume_Å³": 21.7, "moment_μB": 0.0, "atoms_near": "Si -0.02 -0.81 2.25; Si -1.64 1.97 -0.26; Si -1.88 0.01 -1.79; N 2.66 -0.29 0.24; Ta 0.21 1.67 -2.21; Ta -0.14 -1.87 -2.17; Ta -2.30 -1.67 0.74; Ta 1.87 -2.27 0.80; Ta -1.88 1.05 2.19; Ta 2.37 1.94 -0.38; Ta 2.49 -0.72 -1.77; Ta 2.25 0.25 2.29; N -1.02 2.78 1.28; N 1.77 -2.64 -1.33"}, "host_atoms_displaced_over_1_Å_at_the_start": {"Si": 1}, "rise_in_the_cell's_pressure_on_insertion_GPa": 2.4, "estimated_change_at_a_relaxed_volume_eV": {"solution_energy": -0.13, "barrier": -0.05}, "at_the_top": {"neighbours": {"Si": {"count": 3, "shortest_Å": 2.54, "mean_Å": 2.58}, "Ta": {"count": 6, "shortest_Å": 2.87, "mean_Å": 3.09}}, "charge_e": -1.04, "volume_Å³": 23.9, "moment_μB": 0.0}, "moving_most_across_the_top": "Ta, 3.6 Å from the guest", "at_the_end": {"neighbours": {"N": {"count": 1, "shortest_Å": 2.47, "mean_Å": 2.47}, "Si": {"count": 2, "shortest_Å": 2.51, "mean_Å": 2.55}, "Ta": {"count": 6, "shortest_Å": 2.71, "mean_Å": 2.98}}, "charge_e": -0.85, "volume_Å³": 22.8, "moment_μB": 0.0}, "jump_Å": 2.23, "neighbours_left_behind": 6, "other_atoms_that_moved_over_1_Å": ["Ta 1.9", "Si 1.5", "Si 1.3", "Si 1.3", "Si 1.1"], "band": [[0.0, 0.0], [0.5, 1.07], [0.5, 2.4], [0.4, 2.35], [0.4, 2.0], [0.6, 1.65], [0.3, 1.47], [1.0, 1.94], [1.8, 1.81], [2.2, 1.7], [2.2, 2.26]], "band's_warnings": ["neb_end_point"], "other_bands'_tops_eV": ["2.57", "2.96 (unfinished)"], "moved_with_spin": false, "rise_in_the_cell's_pressure_from_start_to_top_GPa": 0.47}, "notes_on_the_results": {"doubts": ["The motion across the top is chiefly that of other atoms, so the barrier of the hopping atom's own step may differ."]}}], "run_times": ["a search for paths on the learned potential PET-MAD-S 1.6 (111 atoms): 3,065 s on 16 vCPUs (AMD EPYC).", "r²SCAN relaxations and elastic bands in our DFT code, for a guest in a void, 6 runs (111 atoms): 1,347 to 4,336 s each on 16 vCPUs (AMD EPYC 9755, Intel Xeon 6975P-C, Intel Xeon Platinum 8488C).", "searches for saddles and their ends with a learned potential, and not DFT, 6 runs (111 atoms): 53 to 152 s each on one shared H100.", "r²SCAN relaxations and elastic bands in our DFT code, for a guest in a void, 7 runs (111 atoms): 28 to 88 s each on one H100.", "searches for lower electronic states, and single points in r²SCAN, PBEsol and RPBE, in our DFT code, 7 runs (110 to 111 atoms): 48 to 134 s each on one H100.", "r²SCAN relaxation of an element's crystal in our DFT code (1 atoms): 7 s on 8 vCPUs (AMD EPYC).", "PBEsol relaxation of an element's crystal in our DFT code (1 atoms): 7 s on 8 vCPUs (AMD EPYC).", "RPBE relaxation of an element's crystal in our DFT code (1 atoms): 7 s on 8 vCPUs (AMD EPYC).", "searches for lower electronic states, and single points in r²SCAN, PBEsol and RPBE, in our DFT code, 3 runs (110 atoms): 40 to 50 s each on one H200."]}